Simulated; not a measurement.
{"formula": "LaFe9Si4", "space_group": "I4/mcm", "property": "dilute substitutional solute", "of": {"solute": "Ga"}, "method": {"name": "r²SCAN supercell, relaxed in a fixed cell and corrected for its strain", "program": "dft", "known_error": "In pure non-magnetic metals, plain r²SCAN missed 22 measured heats of solution by 0.13 eV on average and up to 0.5, 32 changes of volume by 0.6 Å³ and up to 3.8, with transition metals' the worst, and 18 bindings with a vacancy by 0.07 eV and up to 0.2, and all three heats at saturation were 0.3 to 0.7 eV too high; no compound was checked; no magnet was checked in this functional."}, "notes": ["One atom of Ga took the place of one of Fe or Si or La in a ferromagnetic supercell of 56 atoms that repeats every 8.2 Å, and the atoms were relaxed in the fixed cell. Each of five unlike sites was calculated.", "An element's sites are numbered in the order in which the structure lists them.", "The remaining notes are on the crystal's structure and ground state.", "r²SCAN puts the magnetic metals Cr, Fe and Co too low in energy beside many of their compounds, so one that has been made can seem unstable, most of all where that element is among its competing phases.", "r²SCAN can give a metal moments that are too large, or that the real one lacks, and can choose the wrong order."], "caution": "Some of these results are doubtful; see the notes after them.", "structure": {"cell": {"a": 8.052, "c": 11.68}, "sites": [["La", "4a", 0, 0, 0.25], ["Fe", "4d", 0, 0.5, 0], ["Fe", "16k", 0.0635, 0.2029, 0], ["Fe", "16l", 0.1148, 0.6148, 0.3219], ["Si", "16l", 0.1786, 0.6786, 0.1201]], "relaxed_in": "r²SCAN", "starting_structure": "a calculated one from the Materials Project"}, "values": {"replaces": "Fe", "site": ["Fe", "16k", 0.0635, 0.2029, 0], "heat_of_solution_from_its_element_eV": -0.28, "chemical_potential_of_the_replaced_atom_for_that_heat_from_its_element_eV": -0.16, "heat_of_solution_at_saturation_eV": 0.29, "change_of_volume_Å3_per_solute_atom": 5.2}, "ground_state": {"method": "r²SCAN", "program": "dft", "energy_above_hull_meV_per_atom": 33, "magnetic_order": "ferromagnetic"}, "notes_on_the_results": {"notes": ["Its heat of solution on Fe2 is −0.28 eV, counted from α-Ga (space group Cmce), so dissolving it gives off heat. By these energies the host lies above a mixture of other phases, and so can't grow in equilibrium. The conditions that those would set stand in for its growth, and of them the one that favours the solute most is taken, with a chemical potential, counted from the element at 0 K, of −0.16 eV for Fe, in equilibrium with solid Fe₃Si from our own calculations and solid FeSi from the Materials Project. The heat would be −0.25 eV on Si, 0.11 eV on Fe3, 0.24 eV on Fe1 and 2.82 eV on La, in the growth that favours each. So those differences needn't be site preferences. The Ga prefers the site of Fe2 to that of Si by 0.40 eV where the host is grown poorest in Fe or La, and the site of Si to that of Fe2 by 0.09 eV where it is poorest in Si. At saturation the heat on Fe2 is 0.29 eV, with chemical potentials, counted from the elements at 0 K, of −0.57 eV for Ga and −0.16 eV for Fe, in equilibrium with solid Fe₃Si from our own calculations, solid LaFe₃Si₂ from Alexandria, solid FeSi from the Materials Project and solid LaGaSi from the Materials Project. That heat depends on how stable solid Fe₃Si and solid LaFe₃Si₂ really are, for which only a predicted structure was used. The higher the heat at saturation, the less dissolves. The host lies 33 meV per atom above its competing phases of other formulas, and is taken as level with them for the chemical potentials, which is a convention: setting them by the host and some of those phases could move a heat by many times that much.", "With the Ga on Fe2, relaxing moves the nearest atoms: 6 Fe by 0.01 Å outwards on average; 4 Si by 0.12 Å outwards on average. The Ga ends 0.05 Å off the site, and as nearest neighbours has 6 Fe at 2.44 to 2.69 Å and 4 Si at 2.64 to 2.71 Å. By the cell's stress and the host's bulk modulus, each atom of Ga would swell the crystal by 5.2 Å³, or 39% of a mean atom's volume. The Ga has next to no moment. It changes the crystal's net moment by −1.99 μB.", "On Si the Ga would change the volume by +3.2 Å³, has a moment of 0.10 μB against the host's, and has 9 Fe at 2.46 to 2.65 Å and 1 Si at 2.87 Å. On Fe3 it would change the volume by +5.9 Å³, has next to no moment, and has 4 Si at 2.49 to 2.61 Å and 6 Fe at 2.51 to 2.68 Å. On Fe1 it would change the volume by +2.8 Å³, has next to no moment, and has 8 Fe at 2.46 Å and 4 Si at 2.54 Å. On La it would change the volume by −2.6 Å³, ends 0.98 Å off the site, has next to no moment, and has 6 Fe at 2.55 to 3.03 Å and 2 Si at 2.83 to 3.01 Å.", "No site between the atoms was calculated. Each cell was relaxed again after the Ga had been pushed 0.3 Å off its place, so that no symmetry could hold it. That lowered the cell's energy by 0.33 eV for the lone Ga on La, and the results above are for that form. A lower form may still have been missed. Zero-point motion and the entropy of vibrations are left out."]}, "run_times": {"this_property": ["Choice of a supercell: 1 s on 16 vCPUs (AMD EPYC).", "r²SCAN single point, 9 runs (spin-polarised): from 63 s (28 atoms, 384 k-points) to 18 min (56 atoms, 192 k-points) on 16 vCPUs, summing to 64 min.", "r²SCAN relaxation in a fixed cell, 16 runs (56 atoms, 32 k-points, spin-polarised): from 78 s (4 steps) to 7.3 min (8 steps) on 16 vCPUs, summing to 58 min.", "Together these used 33 vCPU-hours.", "Its runs, timed or not, include those on the perfect crystal, but not any shared ones behind its elements' energies and its competing phases."]}}